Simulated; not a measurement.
{"formula": "LiBaSbSe3", "space_group": "Pbam", "property": "orbital make-up of the electronic states", "method": {"name": "r²SCAN+rVV10, with Löwdin's projections of the states", "program": "our DFT code", "known_error": "In our tests on 61 crystals, our DFT code and VASP agreed within 0.05 eV on a centre and 1 point on a share nine times in ten, but another choice of orbitals often changes a share by 10 to 60% of itself, and typically moves a centre by 0.1 eV, or by 0.3 for an early metal's d and 0.7 for a metal's p."}, "notes": ["Our DFT code projects the states on free atoms' orbitals, made orthogonal by Löwdin's method, and our own script averages over energy, so counts and shares are approximate.", "A shell's centre is the mean energy of the middle 80% of its filled states, over all its element's atoms, and its marks are the means around their 10% and 90% points. Its count includes its share of the bonds, so a formally empty shell has one too.", "Energies are from the valence-band top, and states are counted down to −17 eV. A shell may have gaps between its marks, so its centre is a mean and needn't be a level. Weight in a distant band can pull a mark far out, and the centre too.", "The shares of the highest filled and the lowest empty state are means over any states that are degenerate with them. Those within 0.3 eV can differ, since a flatter band nearby can outweigh that state.", "The rest of the states lies in shells that aren't named, such as most elements' outer s, or in no orbital, as between the atoms. Most metals' empty p shells aren't projected on, so their neighbours' counts and shares take in part of that weight.", "The empty d shell of Ba is projected on for the shares, and not for the counts.", "The d shell of Ba is wide enough to take in part of the neighbours' states, so its weight in the filled states can be too high.", "These states are calculated without spin–orbit coupling, which would split Ba 5p, Sb 5p and Se 4p.", "The remaining notes are on the crystal's structure and ground state.", "The gap in r²SCAN+rVV10 is typically 20 to 30% too narrow, by our tests."], "structure": {"cell": {"a": 12.152, "b": 12.715, "c": 9.096}, "sites": [["Li", "8i", 0.2327, 0.1842, 0.2448], ["Ba", "4g", 0.0068, 0.334, 0], ["Ba", "4h", 0.1713, 0.9808, 0.5], ["Sb", "4g", 0.2023, 0.9648, 0], ["Sb", "4h", 0.0019, 0.7157, 0.5], ["Se", "4g", 0.2357, 0.765, 0], ["Se", "4h", 0.2146, 0.7288, 0.5], ["Se", "8i", 0.0223, 0.1523, 0.2858], ["Se", "8i", 0.1607, 0.5051, 0.2096]], "relaxed_in": "r²SCAN+rVV10", "starting_structure": "a measured one from the Crystallography Open Database"}, "values": {"filled_shells": {"Ba 5p": {"electrons_per_atom": 6.0, "centre_eV": -12.31, "lower_mark_eV": -13.0, "upper_mark_eV": -11.6}, "Sb 5s": {"electrons_per_atom": 1.8, "centre_eV": -8.33, "lower_mark_eV": -13.0, "upper_mark_eV": -2.8}, "Sb 5p": {"electrons_per_atom": 2.7, "centre_eV": null, "lower_mark_eV": null, "upper_mark_eV": -0.9}, "Se 4p": {"electrons_per_atom": 5.0, "centre_eV": -1.63, "lower_mark_eV": -3.8, "upper_mark_eV": -0.4}}, "shares_within_0.3_eV_of_the_valence_band_top_percent": {"Se 4p": 79, "Sb 5p": 11, "Sb 5s": 5, "Ba 5d": 2, "the rest": 3}, "shares_within_0.3_eV_of_the_conduction_band_bottom_percent": {"Sb 5p": 39, "Se 4p": 25, "Ba 5d": 20, "Sb 5s": 7, "the rest": 9}, "shares_of_the_highest_filled_state_percent": {"Se 4p": 80, "Sb 5p": 11, "Sb 5s": 6, "Ba 5d": 1, "the rest": 2}, "shares_of_the_lowest_empty_state_percent": {"Sb 5p": 34, "Ba 5d": 24, "Se 4p": 24, "Sb 5s": 9, "the rest": 8}}, "ground_state": {"method": "r²SCAN+rVV10", "program": "our DFT code", "energy_above_hull_meV_per_atom": 0, "magnetic_order": "none"}, "notes_on_the_results": {"notes": ["Part of Sb 5p lies far down, among the s bands, which pull its lower mark down to −9.8 eV, and can pull its centre too, which comes out at −3.23 eV, so neither is given as a value.", "The highest energy at which Ba 5p holds most of the states is −11.90 eV, with no empty range between that and the next filled states."]}, "run_times": {"this_property": ["Our DFT code, r²SCAN+rVV10 single point with density of states, 2 runs (48 atoms, 3×3×3 k-mesh, 150-point k-mesh for the density of states): 6.2 to 6.5 min each on 16 vCPUs (Intel Xeon).", "Of these, the runs added for the analysis of the shells (methods run: r²SCAN+rVV10) used 1.7 vCPU-hours.", "Of these, the runs added for the analysis of the band edges (methods run: r²SCAN+rVV10) used 1.7 vCPU-hours.", "A calculation may also rest on runs that weren't added for it."]}}